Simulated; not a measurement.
{"subject": "Diffusion of one Fe adatom at an A step (with a square microfacet) of Mg(0001)", "series": ["Adatoms at an A step (with a square microfacet) of Mg(0001), in which the adatom changes", "Fe adatoms at an A step (with a square microfacet) of metals' close-packed faces, in which the substrate's metal changes"], "substrate": "The cell has Mg₁₀₈ and one adatom, in 9.53 × 22.60 Å at 90°, and is 26.3 Å high. It was cut from the hcp crystal (a = 3.177 Å in r²SCAN+rVV10, and r²SCAN+rVV10's c/a of 1.618), with close-packed rows along x, and its lowest 54 atoms are held. The slab is the vicinal (1 0 -1 8) face, whose straight steps have no kinks and lie only four or five rows apart. The clean slab was relaxed in each semilocal method, also from one random shake, which found nothing lower by over 0.02 eV. No other reconstruction was tried, whatever the real face does.", "method": {"r²SCAN+rVV10": "Plane-wave PAW in the DFT code, with a cutoff of 510 eV (the middle of a smooth one), 4 × 2 k-points shifted off Γ, Gaussian smearing of 0.15 eV extrapolated to zero, and a dipole correction. Spin is collinear, with a free moment. Each site and saddle is converged to 0.03 eV/Å on DFT's own forces, and each saddle's DFT curvature along its path is negative or nearly zero, unless a doubt says otherwise. Forces had an SCF tolerance of 1e-6 eV an atom, which is looser than the default. Each energy had the default, and the program's search for lower electronic states.", "PBEsol": "Converged in the same way at its own lattice constant (-0.0%), with a cutoff of 420 eV. r²SCAN+rVV10's points didn't give its barriers, so it had a search of its own, from those paths.", "RPBE": "Converged in the same way at its own lattice constant (+1.7%), with a cutoff of 420 eV. Its points began at r²SCAN+rVV10's, and it had no search of its own for other sites or paths.", "search": "The learned potential PET-OMat-S v1.0.0, corrected to this case's 47 r²SCAN+rVV10 points, proposed the structures. From 22 unlike places it found 8 sites and traced 6 paths between sites, and 2 exchanges with one surface atom, of which DFT followed the lowest if it came within about 0.6 eV of the hops. Every energy here is DFT's, but which sites a saddle joins, and the stability of each point in other directions, rest on that corrected potential.", "left_out": "The energies have no zero-point or thermal part, and no spin–orbit coupling. The cell is neutral, and the surface has no defects but those named."}, "known_errors": ["Against 5 measured barriers along steps, r²SCAN+rVV10's median error is 35% (0.27 eV), and against 10 measured Ehrlich–Schwoebel barriers it is 0.15 eV (120% of their mean size), with 0.68 eV the worst. PBEsol's are 39% and 136%, and RPBE's 30% and 98%. Always guessing the median measured value would err by 18% and 0.05 eV (44%), so both miss our marks. It was noticed afterwards that one measured descent probably counts from a trap at the step's brink. Counted so, r²SCAN+rVV10's median error falls to 0.10 eV (85%), which still misses. Real steps have kinks, at which descent can be easier. On flat faces, mostly of metals, r²SCAN+rVV10's barriers have a median error of 26% against 87 measurements, which misses our mark of 20%.", "Against 26 measured adsorption energies of metal atoms, nearly all on metals, r²SCAN+rVV10's median error is 26% (0.53 eV; always guessing the measured median gives 15%), and it binds too strongly in 21. That misses our mark of 10%.", "A harder search from other starts, begun on another potential, was made for 7 random cases of this sort (1 slower one had not ended, and may do worse). It changed none of 27 barriers by over 0.03 eV, and 1 more had a value in only one of the searches. Rearranged structures are only met by chance, and it met one over 0.1 eV below the usual search's lowest in none of those cases.", "In 4 random cases at steps, one more layer with a finer k-mesh and more vacuum changed barriers by a mean of 0.02 eV (4% of their mean size) and at most 0.05 eV, and adsorption energies by a mean of 0.01 eV (1% or less of their mean size) and at most 0.01 eV. It changed one case's Ehrlich–Schwoebel barriers by more, from +0.09 to -0.06 eV by a hop, and from -0.07 to -0.16 by exchange. Wider terraces weren't tried. "], "meanings": "An adsorption energy is from the clean slab and the free atom, and is negative where the atom binds. The terrace's hop runs along the step, between the first and second rows behind the edge's own. A barrier for descending counts from the lowest site at the brink, or from the terrace's if the brink has none. An Ehrlich–Schwoebel barrier is the descent's saddle less that of the terrace's hop. In an exchange the adatom takes the place of an atom of the edge, and pushes it out to the step's foot. Exchange on the terrace and along the foot isn't covered, though on some (100) faces it is the terrace's easier move. Here the descents count from the brink in r²SCAN+rVV10 and RPBE, but from the terrace in PBEsol, so those barriers aren't like for like.", "doubts": ["Some of these results are doubtful; see the notes after them."], "energies_eV": {"barrier for hopping on the terrace": {"r²SCAN+rVV10": 0.071, "PBEsol": 0.087, "RPBE": 0.059}, "barrier for hopping along the step's foot": {"r²SCAN+rVV10": 0.426, "PBEsol": 0.516, "RPBE": 0.406}, "barrier for descending by a hop": {"r²SCAN+rVV10": 0.405, "PBEsol": 0.501, "RPBE": 0.32}, "Ehrlich–Schwoebel barrier, by a hop": {"r²SCAN+rVV10": 0.325, "PBEsol": 0.414, "RPBE": 0.231}, "barrier for descending by exchange": {"r²SCAN+rVV10": 0.0, "RPBE": 0.0}, "Ehrlich–Schwoebel barrier, by exchange": {"r²SCAN+rVV10": -0.08, "RPBE": -0.088}, "energy at the step's foot, from the terrace": {"r²SCAN+rVV10": -0.823, "PBEsol": -0.94, "RPBE": -0.752}, "adsorption energy at the step's foot": {"r²SCAN+rVV10": -2.95, "PBEsol": -3.373, "RPBE": -2.552}, "adsorption energy in the rearranged structure": {"r²SCAN+rVV10": -3.194}}, "not_found": ["The barrier for descending by exchange isn't given in PBEsol. Its saddle lies 0.05 eV above the lowest site, but it begins at another site, and in PBEsol the lowest way to there that was traced takes about 0.09 eV."], "agreement_between_methods": ["The barrier for hopping along the step's foot spans 0.110 eV among these 3 methods, or 24% of their mean size.", "The adsorption energy at the step's foot spans 0.821 eV among these 3 methods, or 28% of their mean size.", "Of descent by a hop and descent by exchange, descent by exchange is lower in r²SCAN+rVV10 and RPBE.", "They agree on the sign of each energy that more than one of them gives."], "rates_per_second": {"about": "At 25, 100, 250 and 400 °C, for crossing one copy of that saddle from the site that its barrier counts from, by transition-state theory with no tunnelling or recrossing. Every method takes r²SCAN+rVV10's prefactors, which treat the adatom alone, on a held slab, as a quantum harmonic oscillator. The prefactors haven't been checked against measurements, and an error of 0.1 eV in a barrier changes a rate 49-fold at 25 °C and 5.6-fold at 400 °C.", "hopping on the terrace": {"prefactor": "1.8e12, 1.8e12, 1.8e12, 1.8e12 (from vibrations of 1.5, 3.4 and 4.3 THz at the site, and 3.0 and 4.2 THz across the saddle)", "note": "The barrier is under 3 kT from 25 °C in r²SCAN+rVV10 and RPBE, and from 100 °C in PBEsol. The motion is then no longer by separate hops, and the rate is only a scale.", "r²SCAN+rVV10": "1.1e11, 2.0e11, 3.7e11, 5.2e11", "PBEsol": "6.0e10, 1.2e11, 2.6e11, 3.9e11", "RPBE": "1.8e11, 2.8e11, 4.8e11, 6.4e11", "fastest_over_slowest": "3, 2.4, 1.9, 1.6"}, "hopping along the step's foot": {"prefactor": "3.4e12, 3.4e12, 3.4e12, 3.4e12 (from vibrations of 3.2, 3.5 and 3.9 THz at the site, and 3.0 and 4.4 THz across the saddle)", "r²SCAN+rVV10": "2.1e5, 6.0e6, 2.7e8, 2.2e9", "PBEsol": "6.5e3, 3.6e5, 3.6e7, 4.6e8", "RPBE": "4.7e5, 1.1e7, 4.1e8, 3.1e9", "fastest_over_slowest": "72, 31, 11, 6.7"}, "descending by a hop": {"prefactor": "2.8e12, 2.8e12, 2.8e12, 2.8e12 (from vibrations of 2.4, 2.8 and 4.2 THz at the site, and 2.7 and 3.8 THz across the saddle)", "r²SCAN+rVV10": "4.1e5, 9.6e6, 3.5e8, 2.6e9", "PBEsol": "9.7e3, 4.9e5, 4.2e7, 5.0e8", "RPBE": "1.1e7, 1.4e8, 2.3e9, 1.1e10", "fastest_over_slowest": "1.1e3, 2.8e2, 55, 23"}, "descending by exchange": {"prefactor": "1.8e12, 1.8e12, 1.8e12, 1.8e12 (assumed to be that for hopping on the terrace, so these rates may be tenfold off or more)", "note": "The barrier is under 3 kT from 25 °C in r²SCAN+rVV10 and RPBE. The motion is then no longer by separate hops, and the rate is only a scale.", "r²SCAN+rVV10": "1.8e12, 1.8e12, 1.8e12, 1.8e12", "RPBE": "1.8e12, 1.8e12, 1.8e12, 1.8e12", "fastest_over_slowest": "1, 1, 1, 1"}}, "sites_and_saddles_in_r²SCAN+rVV10": {"terrace site": {"nearest_neighbours_A": "1 Mg at 2.60, 1 Mg at 2.61, 1 Mg at 2.92, 1 Mg at 3.09", "distance_beyond_the_edge's_row_A": -5.5, "height_over_the_edge's_row_A": 1.83, "most_displaced_atom_of_the_slab": "Mg, by 0.27 Å", "adatom's_Hirshfeld_moment_muB": 3.21, "cell's_moment_muB": 3.16, "change_in_the_work_function_eV": -0.06, "atoms_around_the_adatom_A": "Fe 0.00 0.00 0.00; Mg -1.72 0.57 -1.87; Mg 1.72 0.57 -1.87; Mg 0.00 -2.08 -2.06; Mg 0.00 2.96 -0.87; Mg -3.19 -2.13 -2.22; Mg 3.19 -2.13 -2.21; Mg 0.00 0.30 -4.44"}, "saddle on the terrace": {"energy_over_the_terrace_site_eV": 0.071, "nearest_neighbours_A": "2 Mg at 2.64, 1 Mg at 2.75", "distance_beyond_the_edge's_row_A": -3.66, "height_over_the_edge's_row_A": 1.88, "most_displaced_atom_of_the_slab": "Mg, by 0.21 Å", "adatom's_Hirshfeld_moment_muB": 3.26, "cell's_moment_muB": 3.18, "change_in_the_work_function_eV": -0.07, "adatom's_rough_share_of_the_motion_along_the_path": 0.67, "atoms_around_the_adatom_A": "Fe 0.00 0.00 0.00; Mg -1.40 1.52 -1.63; Mg 0.32 -1.30 -2.28; Mg 1.87 1.40 -1.46; Mg -2.83 -1.22 -2.01; Mg 0.26 4.00 -0.94"}, "site at the brink": {"energy_over_the_terrace_site_eV": -0.01, "nearest_neighbours_A": "1 Mg at 2.65, 1 Mg at 2.69, 1 Mg at 2.70", "distance_beyond_the_edge's_row_A": -0.91, "height_over_the_edge's_row_A": 1.86, "most_displaced_atom_of_the_slab": "Mg, by 0.20 Å", "adatom's_Hirshfeld_moment_muB": 3.32, "cell's_moment_muB": 3.33, "change_in_the_work_function_eV": -0.08, "atoms_around_the_adatom_A": "Fe 0.00 0.00 0.00; Mg 0.02 -1.32 -2.30; Mg -1.61 1.43 -1.61; Mg 1.64 1.42 -1.60; Mg -3.12 -1.27 -2.05; Mg 3.16 -1.27 -2.05"}, "saddle of the descent by a hop": {"energy_over_the_terrace_site_eV": 0.395, "nearest_neighbours_A": "2 Mg at 2.67", "distance_beyond_the_edge's_row_A": 1.07, "height_over_the_edge's_row_A": 1.79, "most_displaced_atom_of_the_slab": "Mg, by 0.08 Å", "adatom's_Hirshfeld_moment_muB": 3.46, "cell's_moment_muB": 3.34, "change_in_the_work_function_eV": -0.08, "adatom's_rough_share_of_the_motion_along_the_path": 0.94, "atoms_around_the_adatom_A": "Fe 0.00 0.00 0.00; Mg -1.65 -0.60 -2.01; Mg 1.66 -0.60 -2.01; Mg 0.00 -3.22 -2.48; Mg -1.58 1.94 -3.90; Mg 1.59 1.94 -3.90; Mg 0.00 -0.75 -4.63"}, "saddle of the descent by exchange": {"energy_over_the_terrace_site_eV": -0.01, "nearest_neighbours_A": "1 Mg at 2.65, 2 Mg at 2.69", "distance_beyond_the_edge's_row_A": -0.91, "height_over_the_edge's_row_A": 1.87, "most_displaced_atom_of_the_slab": "Mg, by 0.20 Å", "adatom's_Hirshfeld_moment_muB": 3.32, "cell's_moment_muB": 3.33, "change_in_the_work_function_eV": -0.07, "adatom's_rough_share_of_the_motion_along_the_path": 0.63, "atoms_around_the_adatom_A": "Fe 0.00 0.00 0.00; Mg 0.00 -1.31 -2.31; Mg -1.62 1.43 -1.60; Mg 1.63 1.43 -1.60; Mg -3.14 -1.27 -2.05; Mg 3.14 -1.27 -2.05"}, "site at the step's foot": {"energy_over_the_terrace_site_eV": -0.823, "nearest_neighbours_A": "1 Mg at 2.67, 1 Mg at 2.69, 1 Mg at 2.76, 1 Mg at 2.80, 1 Mg at 2.99", "distance_beyond_the_edge's_row_A": 2.39, "height_over_the_edge's_row_A": -0.47, "most_displaced_atom_of_the_slab": "Mg, by 0.22 Å", "adatom's_Hirshfeld_moment_muB": 3.2, "cell's_moment_muB": 3.21, "change_in_the_work_function_eV": 0.03, "atoms_around_the_adatom_A": "Fe 0.00 0.00 0.00; Mg 1.62 0.14 -2.12; Mg -1.71 0.12 -2.07; Mg 1.52 -2.31 -0.01; Mg -1.67 -2.25 0.03; Mg -0.07 2.69 -1.31; Mg -0.07 -2.50 -2.68"}, "saddle along the step's foot": {"energy_over_the_terrace_site_eV": -0.397, "nearest_neighbours_A": "1 Mg at 2.57, 1 Mg at 2.89, 2 Mg at 2.90", "distance_beyond_the_edge's_row_A": 3.18, "height_over_the_edge's_row_A": -0.52, "most_displaced_atom_of_the_slab": "Mg, by 0.37 Å", "adatom's_Hirshfeld_moment_muB": 3.28, "cell's_moment_muB": 3.32, "change_in_the_work_function_eV": 0.01, "adatom's_rough_share_of_the_motion_along_the_path": 0.84, "atoms_around_the_adatom_A": "Fe 0.00 0.00 0.00; Mg 0.00 -0.71 -2.47; Mg 0.00 -2.89 -0.18; Mg 1.56 1.97 -1.45; Mg -1.56 1.97 -1.45; Mg 3.14 -0.65 -2.07; Mg -3.15 -0.65 -2.07"}, "rearranged structure": {"energy_over_the_terrace_site_eV": -1.067, "nearest_neighbours_A": "1 Mg at 2.75, 1 Mg at 2.78, 1 Mg at 2.81, 1 Mg at 2.91, 1 Mg at 2.92, 1 Mg at 2.95, 1 Mg at 2.97, 1 Mg at 3.09", "distance_beyond_the_edge's_row_A": -0.1, "height_over_the_edge's_row_A": -0.39, "most_displaced_atom_of_the_slab": "Mg, by 2.71 Å, with its neighbours 1 Fe at 2.81, 1 Mg at 2.88, 1 Mg at 3.03, 1 Mg at 3.17, 1 Mg at 3.34 Å", "adatom's_Hirshfeld_moment_muB": 3.05, "cell's_moment_muB": 3.03, "change_in_the_work_function_eV": -0.02, "atoms_around_the_adatom_A": "Fe 0.00 0.00 0.00; Mg -1.58 -0.09 -2.25; Mg 1.59 -0.13 -2.27; Mg -1.14 2.39 0.95; Mg 1.53 -2.47 -0.10; Mg -1.54 -2.48 -0.11; Mg 2.92 0.15 0.42; Mg 0.15 2.48 -1.63; Mg -3.05 0.08 0.47; Mg 0.00 -2.79 -2.85"}}, "clean_surface": {"work_function_eV": {"r²SCAN+rVV10": 3.79, "PBEsol": 3.72, "RPBE": 3.6}}, "free_atom": {"moment_muB": {"r²SCAN+rVV10": 4.0, "PBEsol": 4.0, "RPBE": 4.0}}, "notes_on_the_results": {"doubts": ["The search met a structure in which the atom has gone beneath the surface, or displaced or reacted with its atoms, and which is 0.24 eV lower in r²SCAN+rVV10 and 0.55 eV lower in PBEsol. So any barriers are those of a metastable adatom. In r²SCAN+rVV10 that structure is the exchange's end."]}, "run_times": ["r²SCAN+rVV10 relaxation of a bulk metal in the DFT code (2 atoms): 15 s on 8 vCPUs (AMD EPYC).", "r²SCAN+rVV10 relaxation of a clean slab (108 atoms): 662 s on 16 vCPUs (Intel Xeon 6975P-C).", "search for sites and paths on the learned potential PET-OMat-S v1.0.0 (109 atoms): 454 s on 8 vCPUs (AMD EPYC).", "r²SCAN+rVV10 single points that steer the search in the DFT code, 10 runs (109 atoms): 17 to 57 s each on one H100.", "search for sites and paths on the learned potential PET-OMat-S v1.0.0, corrected to the DFT points so far, 9 runs (109 atoms): 219 to 641 s each on 8 vCPUs (AMD EPYC, Intel Xeon).", "r²SCAN+rVV10 points that settle a minimum, and its search for lower states, in the DFT code, 5 runs (109 atoms): 40 to 131 s each on one H100.", "r²SCAN+rVV10 points that settle a saddle, and its search for lower states, in the DFT code, 5 runs (109 atoms): 54 to 85 s each on one H100.", "r²SCAN+rVV10 single point of a clean slab, with the search for lower states, in the DFT code (108 atoms): 30 s on one H100.", "r²SCAN+rVV10 states of a free atom in the DFT code (1 atoms): 74 s on 8 vCPUs (AMD EPYC).", "r²SCAN+rVV10 single points for the adatom's vibrations in the DFT code, 6 runs (109 atoms): 53 to 74 s each on one H100.", "PBEsol relaxation of a bulk metal in the DFT code (2 atoms): 7 s on 8 vCPUs (AMD EPYC).", "PBEsol relaxation of a clean slab, 2 runs (108 atoms): 31 to 399 s each on 16 vCPUs (AMD EPYC, AMD EPYC 9755).", "PBEsol single point of a clean slab, with the search for lower states, in the DFT code (108 atoms): 446 s on 16 vCPUs (Intel Xeon 6975P-C).", "PBEsol states of a free atom in the DFT code (1 atoms): 20 s on 8 vCPUs (AMD EPYC).", "PBEsol points that settle a minimum, and its search for lower states, in the DFT code, 4 runs (109 atoms): 28 to 57 s each on one H100.", "PBEsol points that settle a saddle, and its search for lower states, in the DFT code, 6 runs (109 atoms): 33 to 56 s each on one H100.", "PBEsol single points that steer the search in the DFT code, 5 runs (109 atoms): 13 to 26 s each on one H100.", "RPBE relaxation of a bulk metal in the DFT code (2 atoms): 7 s on 8 vCPUs (AMD EPYC).", "RPBE relaxation of a clean slab, 2 runs (108 atoms): 67 to 487 s each on 16 vCPUs (Intel Xeon).", "RPBE single point of a clean slab, with the search for lower states, in the DFT code (108 atoms): 505 s on 16 vCPUs (AMD EPYC 9755).", "RPBE states of a free atom in the DFT code (1 atoms): 76 s on 8 vCPUs (AMD EPYC).", "RPBE points that settle a minimum, and its search for lower states, in the DFT code, 3 runs (109 atoms): 35 to 41 s each on one H100.", "RPBE points that settle a saddle, and its search for lower states, in the DFT code, 5 runs (109 atoms): 35 to 59 s each on one H100."]}